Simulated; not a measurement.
{"material": "amorphous Si₁O₁.₇₁N₀.₁₉ on GaSb", "family": "amorphous insulators on silicon, germanium and other cubic channels", "design": {"channel": "GaSb", "host": "Si", "guest": null, "share": 0.4, "nitrogen": 0.1}, "what": "one periodic stack of amorphous Si₁O₁.₇₁N₀.₁₉ and GaSb(001), with two interfaces", "formula": "Ga48N12O116Sb40Si61", "method": "A stack is periodic, with two abrupt interfaces on GaSb(001), and has no native oxide, interlayer, hydrogen or fixed charge. Both of the channel's faces end in Ga. The insulator has just enough extra anions to take the electrons of the faces' cut bonds. The insulator was melted and quenched between the faces by the learned potential PET-MAD, with every mass set to 25 u, under restraints that keep the channel whole, its back bonds free of anions, the anions apart and the film unpolarised. Then r²SCAN relaxed it for up to about eight steps at one k-point, with the channel's inner planes held, and lined up the two sides by the potentials at their atoms. The insulator's edges are medians over 6 cells of the glass alone, which PET-MAD quenched and r²SCAN relaxed. They are from PBE0 with 1/ε∞ of exact exchange, in one snapshot of PET-MAD's zero-point and 300 K vibrations. The channel's edges are HSE06's at r²SCAN's lattice, with the valence edge raised as spin–orbit coupling raises r²SCAN's. The code is our DFT code, but for the channel's lattice and spin–orbit shift and the glass's ε∞, which are VASP's.", "check_against_measurements": {"summary": "This method failed its check, against internal photoemission from one group on 12 channels and photoemission from seven groups on silicon. Between channels, a change in the insulator's conduction edge over the channel's valence edge was 0.68 eV off (root mean square), where 0.5 was allowed and predicting no change gives 0.70. A change of insulator was 0.69 eV off for electrons, against 0.64, and 0.87 for holes, against 0.92. Without silica, both were about twice as far off as predicting no change. Against internal photoemission, the conduction edges of insulators other than silica lay 0.5 eV too low on silicon, on average, and 0.5 eV too high on germanium. Barriers for holes were 0.7 eV too high on average, and Al₂O₃'s and HfO₂'s on silicon 0.9 to 2.3 eV too high. Nine of the alloy channels weren't compared, SiGe among them. The channel's gap, which the barrier for electrons subtracts, is unchecked, as are the density, the permittivity and the bonds.", "properties": {}}, "caveats": ["The potential feels no long-range field, and it sets where the ions near the interface end up, and so the interface's dipole. Melting eight pairs again in r²SCAN moved their mean barriers by up to 0.7 eV, and the standard errors leave that out.", "A stack has a gap if r²SCAN gives it over 0.3 eV at its one k-point. The others are averaged in, and the mean is unsound if they are the majority.", "By our own rule, a cell is partly crystallised if its cations' strongest Bragg peak is over half a perfect crystal's. Glassy ones have 0.15 to 0.4 of it, and some lie between.", "The hybrid's gaps of these glasses can miss those of real films by about 2 eV either way. Silica's is 9.9 eV against a measured 8.9 (Afanas'ev and Stesmans, 2000)."], "this_stack": {"electron_barrier_ev": 4.198, "hole_barrier_ev": 3.832, "r2scan_gap_at_one_k_point_ev": 0.996}, "mean_of_all_stacks": {"electron_barrier_ev": 3.683, "hole_barrier_ev": 4.347, "percent_with_a_gap": 80.0}, "partly_crystallised": false, "strongest_bragg_peak_of_the_cations": 0.18, "mean_atom_of_the_channel_faces": {"bonds_to_insulator_anions": 1.688, "bonds_to_insulator_cations": 0.062, "bonds_along_the_face": 0.0, "share_with_under_four_bonds": 0.438}, "largest_force_left_ev_angstrom": 0.039, "quench_ps": 14.1, "structure_from_learned_potential": {"lattice_angstrom": [[12.272, 0.0, 0.0], [0.0, 12.272, 0.0], [0.0, 0.0, 34.834]], "sites_fractional": [["Ga", 0.0042, 0.002, 0.4643], ["Ga", 0.2349, 0.2506, 0.423], ["Ga", 0.9696, 0.5028, 0.4603], ["Ga", 0.246, 0.7556, 0.4191], ["Ga", 0.5271, 0.0245, 0.4348], ["Ga", 0.7815, 0.2896, 0.4432], ["Ga", 0.5372, 0.5442, 0.4285], ["Ga", 0.7071, 0.7475, 0.4423], ["Sb", 0.1098, 0.4024, 0.3986], ["Sb", 0.373, 0.1178, 0.3927], ["Sb", 0.1038, 0.893, 0.3974], ["Sb", 0.3836, 0.6282, 0.3865], ["Sb", 0.6294, 0.3733, 0.397], ["Sb", 0.8952, 0.1324, 0.4058], ["Sb", 0.6345, 0.8871, 0.3907], ["Sb", 0.8712, 0.6319, 0.4053], ["Ga", 0.0049, 0.2543, 0.3544], ["Ga", 0.2426, 0.9956, 0.351], ["Ga", 0.9963, 0.7464, 0.3548], ["Ga", 0.2461, 0.4974, 0.3504], ["Ga", 0.4991, 0.2486, 0.3521], ["Ga", 0.7675, 0.0138, 0.3534], ["Ga", 0.5112, 0.7621, 0.3485], ["Ga", 0.7564, 0.5044, 0.3549], ["Sb", 0.125, 0.125, 0.3083], ["Sb", 0.375, 0.375, 0.3083], ["Sb", 0.125, 0.625, 0.3083], ["Sb", 0.375, 0.875, 0.3083], ["Sb", 0.625, 0.125, 0.3083], ["Sb", 0.875, 0.375, 0.3083], ["Sb", 0.625, 0.625, 0.3083], ["Sb", 0.875, 0.875, 0.3083], ["Ga", 0.0, 0.0, 0.2642], ["Ga", 0.25, 0.25, 0.2642], ["Ga", 0.0, 0.5, 0.2642], ["Ga", 0.25, 0.75, 0.2642], ["Ga", 0.5, 0.0, 0.2642], ["Ga", 0.75, 0.25, 0.2642], ["Ga", 0.5, 0.5, 0.2642], ["Ga", 0.75, 0.75, 0.2642], ["Sb", 0.125, 0.375, 0.2202], ["Sb", 0.375, 0.125, 0.2202], ["Sb", 0.125, 0.875, 0.2202], ["Sb", 0.375, 0.625, 0.2202], ["Sb", 0.625, 0.375, 0.2202], ["Sb", 0.875, 0.125, 0.2202], ["Sb", 0.625, 0.875, 0.2202], ["Sb", 0.875, 0.625, 0.2202], ["Ga", 0.0, 0.25, 0.1762], ["Ga", 0.25, 0.0, 0.1762], ["Ga", 0.0, 0.75, 0.1762], ["Ga", 0.25, 0.5, 0.1762], ["Ga", 0.5, 0.25, 0.1762], ["Ga", 0.75, 0.0, 0.1762], ["Ga", 0.5, 0.75, 0.1762], ["Ga", 0.75, 0.5, 0.1762], ["Sb", 0.125, 0.125, 0.1321], ["Sb", 0.375, 0.375, 0.1321], ["Sb", 0.125, 0.625, 0.1321], ["Sb", 0.375, 0.875, 0.1321], ["Sb", 0.625, 0.125, 0.1321], ["Sb", 0.875, 0.375, 0.1321], ["Sb", 0.625, 0.625, 0.1321], ["Sb", 0.875, 0.875, 0.1321], ["Ga", 0.0036, 0.9966, 0.0881], ["Ga", 0.248, 0.252, 0.0897], ["Ga", 0.9999, 0.4973, 0.0866], ["Ga", 0.2476, 0.7533, 0.0861], ["Ga", 0.5042, 0.9935, 0.0911], ["Ga", 0.7452, 0.2579, 0.086], ["Ga", 0.4978, 0.4965, 0.0848], ["Ga", 0.75, 0.7485, 0.09], ["Sb", 0.1341, 0.3769, 0.0422], ["Sb", 0.3734, 0.1163, 0.0522], ["Sb", 0.1068, 0.8609, 0.0405], ["Sb", 0.3723, 0.6269, 0.0415], ["Sb", 0.6149, 0.3678, 0.0351], ["Sb", 0.8844, 0.1344, 0.047], ["Sb", 0.616, 0.8616, 0.0473], ["Sb", 0.8683, 0.6259, 0.0445], ["Ga", 0.0237, 0.2428, 0.9978], ["Ga", 0.2222, 0.0187, 0.0116], ["Ga", 0.9518, 0.7508, 0.9878], ["Ga", 0.2412, 0.5137, 0.9951], ["Ga", 0.5011, 0.1961, 0.9995], ["Ga", 0.7648, 0.9783, 0.0158], ["Ga", 0.5128, 0.7315, 0.9953], ["Ga", 0.7025, 0.5528, 0.0014], ["O", 0.7544, 0.1578, 0.8766], ["O", 0.2346, 0.7036, 0.5384], ["O", 0.3081, 0.5811, 0.78], ["O", 0.3653, 0.0962, 0.7358], ["O", 0.1223, 0.915, 0.7988], ["Si", 0.2279, 0.0014, 0.5202], ["O", 0.9261, 0.9453, 0.5931], ["O", 0.3104, 0.2803, 0.8332], ["O", 0.8506, 0.8699, 0.985], ["O", 0.5551, 0.4881, 0.8318], ["Si", 0.0078, 0.5903, 0.7706], ["O", 0.4968, 0.534, 0.7552], ["O", 0.6919, 0.5581, 0.7789], ["Si", 0.0245, 0.2569, 0.5631], ["Si", 0.529, 0.9083, 0.711], ["Si", 0.813, 0.344, 0.5179], ["Si", 0.456, 0.7645, 0.8738], ["O", 0.5068, 0.9229, 0.5451], ["Si", 0.3015, 0.6665, 0.8159], ["Si", 0.6294, 0.6653, 0.921], ["O", 0.4325, 0.8272, 0.9674], ["O", 0.2157, 0.75, 0.6088], ["Si", 0.2848, 0.3, 0.7887], ["Si", 0.1711, 0.6466, 0.8858], ["O", 0.0, 0.8481, 0.9418], ["Si", 0.6558, 0.1411, 0.491], ["Si", 0.3134, 0.6817, 0.5022], ["N", 0.1758, 0.2965, 0.7653], ["O", 0.09, 0.232, 0.6807], ["Si", 0.1816, 0.7936, 0.5665], ["Si", 0.3532, 0.8846, 0.9377], ["O", 0.2538, 0.1277, 0.5333], ["Si", 0.9652, 0.0673, 0.6022], ["O", 0.256, 0.1759, 0.6308], ["O", 0.8726, 0.6217, 0.6639], ["O", 0.8038, 0.3053, 0.9308], ["Si", 0.7803, 0.6526, 0.7838], ["O", 0.6038, 0.0333, 0.6005], ["Si", 0.5846, 0.4888, 0.7863], ["O", 0.9923, 0.5849, 0.7244], ["O", 0.3906, 0.9039, 0.6898], ["O", 0.8001, 0.8759, 0.6947], ["O", 0.4661, 0.1264, 0.6509], ["N", 0.2529, 0.8982, 0.7391], ["Si", 0.6089, 0.0019, 0.5563], ["O", 0.4119, 0.679, 0.8418], ["Si", 0.3013, 0.0043, 0.7127], ["Si", 0.3184, 0.1352, 0.943], ["O", 0.9772, 0.3392, 0.7341], ["O", 0.8836, 0.9939, 0.9074], ["N", 0.0373, 0.502, 0.5869], ["O", 0.6286, 0.1864, 0.9329], ["Si", 0.7235, 0.4362, 0.5933], ["Si", 0.9687, 0.8224, 0.5986], ["O", 0.8616, 0.4021, 0.4763], ["O", 0.3991, 0.3297, 0.7687], ["O", 0.7075, 0.7523, 0.6419], ["Si", 0.6833, 0.8423, 0.6749], ["Si", 0.0801, 0.0947, 0.9435], ["Si", 0.311, 0.8026, 0.7108], ["O", 0.6554, 0.5519, 0.8975], ["O", 0.7238, 0.0327, 0.4763], ["Si", 0.3209, 0.4353, 0.6649], ["O", 0.2474, 0.3896, 0.8926], ["Si", 0.6471, 0.0629, 0.9487], ["O", 0.1846, 0.215, 0.4693], ["N", 0.9998, 0.4317, 0.6645], ["Si", 0.1392, 0.7391, 0.6467], ["O", 0.6368, 0.3456, 0.8817], ["O", 0.8721, 0.2495, 0.6772], ["N", 0.1976, 0.1135, 0.9696], ["O", 0.1423, 0.777, 0.8905], ["Si", 0.2513, 0.9062, 0.7877], ["N", 0.6257, 0.6483, 0.9698], ["Si", 0.7783, 0.932, 0.5012], ["N", 0.018, 0.2212, 0.9426], ["O", 0.747, 0.4231, 0.5469], ["Si", 0.8997, 0.9544, 0.9515], ["N", 0.5144, 0.145, 0.7931], ["O", 0.8021, 0.7191, 0.7443], ["O", 0.2174, 0.9185, 0.5569], ["Si", 0.935, 0.3179, 0.9226], ["O", 0.3319, 0.4552, 0.9596], ["Si", 0.8008, 0.8642, 0.8151], ["O", 0.3267, 0.5055, 0.7051], ["O", 0.3833, 0.7024, 0.7252], ["Si", 0.4413, 0.0435, 0.7737], ["O", 0.7513, 0.5593, 0.6062], ["Si", 0.6597, 0.8829, 0.8829], ["O", 0.226, 0.4877, 0.5487], ["Si", 0.7964, 0.2261, 0.6402], ["O", 0.3634, 0.8404, 0.8936], ["O", 0.5927, 0.7905, 0.7045], ["Si", 0.8389, 0.8457, 0.7375], ["Si", 0.1183, 0.8727, 0.9213], ["O", 0.8933, 0.5927, 0.7938], ["Si", 0.5899, 0.0757, 0.6443], ["O", 0.7448, 0.7426, 0.816], ["O", 0.5052, 0.6912, 0.908], ["O", 0.1206, 0.2267, 0.859], ["O", 0.9356, 0.109, 0.8467], ["O", 0.2214, 0.7646, 0.681], ["O", 0.1287, 0.9976, 0.4907], ["Si", 0.8006, 0.6647, 0.628], ["O", 0.782, 0.9151, 0.7723], ["O", 0.3619, 0.311, 0.6745], ["O", 0.5975, 0.1148, 0.5316], ["O", 0.1078, 0.0034, 0.9093], ["O", 0.9158, 0.3011, 0.5423], ["Si", 0.5737, 0.4625, 0.8775], ["O", 0.4185, 0.7594, 0.5062], ["O", 0.9698, 0.8609, 0.744], ["O", 0.2353, 0.7087, 0.4665], ["Si", 0.7072, 0.2539, 0.9042], ["O", 0.0501, 0.7896, 0.5636], ["O", 0.062, 0.0685, 0.6334], ["Si", 0.4671, 0.4121, 0.5999], ["Si", 0.0797, 0.4232, 0.6236], ["O", 0.0666, 0.4788, 0.7834], ["O", 0.0489, 0.5226, 0.5043], ["Si", 0.3779, 0.2209, 0.6403], ["Si", 0.0266, 0.8317, 0.7856], ["Si", 0.3375, 0.4553, 0.5279], ["O", 0.6051, 0.3582, 0.7766], ["O", 0.2796, 0.5989, 0.9073], ["O", 0.6218, 0.6317, 0.4543], ["Si", 0.0969, 0.5003, 0.5461], ["O", 0.9248, 0.6388, 0.954], ["O", 0.3345, 0.0016, 0.8012], ["N", 0.6056, 0.9627, 0.6723], ["O", 0.9079, 0.9506, 0.498], ["O", 0.4236, 0.287, 0.603], ["Si", 0.0532, 0.3491, 0.7722], ["N", 0.7556, 0.9433, 0.852], ["O", 0.2856, 0.1782, 0.9006], ["O", 0.4109, 0.483, 0.6342], ["Si", 0.9847, 0.3113, 0.6892], ["O", 0.0657, 0.5785, 0.8992], ["O", 0.5964, 0.4178, 0.6022], ["Si", 0.1519, 0.1373, 0.6568], ["O", 0.9325, 0.8437, 0.8183], ["O", 0.8587, 0.137, 0.6137], ["O", 0.4527, 0.4603, 0.8963], ["O", 0.7728, 0.0364, 0.9641], ["N", 0.5117, 0.9429, 0.7549], ["O", 0.037, 0.8201, 0.639], ["O", 0.8728, 0.7342, 0.5979], ["O", 0.9391, 0.3139, 0.8763], ["O", 0.9816, 0.2837, 0.8043], ["O", 0.7245, 0.9462, 0.544], ["O", 0.6248, 0.9739, 0.9151], ["O", 0.1227, 0.2995, 0.5351], ["Si", 0.224, 0.2415, 0.5123], ["O", 0.3357, 0.9586, 0.4979], ["O", 0.9712, 0.4316, 0.9422], ["Si", 0.833, 0.053, 0.8697], ["O", 0.0873, 0.6226, 0.6573], ["O", 0.2098, 0.0483, 0.6847], ["O", 0.3736, 0.0153, 0.9379], ["O", 0.3205, 0.3342, 0.5093], ["O", 0.2068, 0.4296, 0.6407], ["O", 0.0547, 0.2975, 0.6062], ["O", 0.5527, 0.845, 0.8586], ["O", 0.7858, 0.3397, 0.6162], ["O", 0.1187, 0.572, 0.9731], ["O", 0.5191, 0.9127, 0.4686], ["O", 0.3576, 0.5549, 0.4974], ["O", 0.6782, 0.1747, 0.651], ["O", 0.2892, 0.7886, 0.8016], ["O", 0.7008, 0.7719, 0.9059], ["O", 0.1987, 0.6268, 0.841], ["Si", 0.446, 0.889, 0.5056], ["Si", 0.9843, 0.5644, 0.6789], ["Si", 0.5117, 0.2678, 0.7801], ["O", 0.224, 0.8669, 0.9502], ["O", 0.5695, 0.1554, 0.4558], ["Si", 0.379, 0.5762, 0.7404], ["Si", 0.0206, 0.5552, 0.9427], ["O", 0.0691, 0.7056, 0.7808], ["O", 0.7495, 0.8131, 0.4853], ["O", 0.577, 0.066, 0.9877], ["O", 0.0157, 0.1255, 0.5638], ["Si", 0.3305, 0.476, 0.9143], ["N", 0.7373, 0.2515, 0.4934], ["Si", 0.9938, 0.2301, 0.8458], ["O", 0.4022, 0.2192, 0.9616], ["O", 0.4366, 0.4562, 0.5574], ["O", 0.9927, 0.0315, 0.9721], ["Si", 0.2384, 0.2705, 0.8728]]}, "structure_after_r2scan": {"lattice_angstrom": [[12.272, 0.0, 0.0], [0.0, 12.272, 0.0], [0.0, 0.0, 34.834]], "sites_fractional": [["Ga", 0.0179, 0.9858, 0.4641], ["Ga", 0.2407, 0.2522, 0.4221], ["Ga", 0.9657, 0.5098, 0.4599], ["Ga", 0.2491, 0.7554, 0.4199], ["Ga", 0.5296, 0.0198, 0.435], ["Ga", 0.7838, 0.2884, 0.4426], ["Ga", 0.5389, 0.5434, 0.4294], ["Ga", 0.7058, 0.7484, 0.4429], ["Sb", 0.1102, 0.4027, 0.4002], ["Sb", 0.378, 0.1185, 0.3929], ["Sb", 0.1055, 0.8897, 0.3973], ["Sb", 0.3859, 0.6292, 0.3871], ["Sb", 0.6313, 0.3741, 0.3975], ["Sb", 0.8988, 0.1322, 0.407], ["Sb", 0.638, 0.8872, 0.3905], ["Sb", 0.8684, 0.6341, 0.405], ["Ga", 0.0038, 0.2537, 0.3549], ["Ga", 0.2455, 0.9986, 0.3512], ["Ga", 0.9944, 0.7448, 0.3543], ["Ga", 0.2467, 0.4981, 0.3511], ["Ga", 0.5016, 0.2503, 0.3519], ["Ga", 0.7707, 0.0172, 0.3538], ["Ga", 0.5129, 0.7638, 0.3486], ["Ga", 0.7563, 0.5048, 0.3546], ["Sb", 0.125, 0.125, 0.3083], ["Sb", 0.375, 0.375, 0.3083], ["Sb", 0.125, 0.625, 0.3083], ["Sb", 0.375, 0.875, 0.3083], ["Sb", 0.625, 0.125, 0.3083], ["Sb", 0.875, 0.375, 0.3083], ["Sb", 0.625, 0.625, 0.3083], ["Sb", 0.875, 0.875, 0.3083], ["Ga", 0.0, 0.0, 0.2642], ["Ga", 0.25, 0.25, 0.2642], ["Ga", 0.0, 0.5, 0.2642], ["Ga", 0.25, 0.75, 0.2642], ["Ga", 0.5, 0.0, 0.2642], ["Ga", 0.75, 0.25, 0.2642], ["Ga", 0.5, 0.5, 0.2642], ["Ga", 0.75, 0.75, 0.2642], ["Sb", 0.125, 0.375, 0.2202], ["Sb", 0.375, 0.125, 0.2202], ["Sb", 0.125, 0.875, 0.2202], ["Sb", 0.375, 0.625, 0.2202], ["Sb", 0.625, 0.375, 0.2202], ["Sb", 0.875, 0.125, 0.2202], ["Sb", 0.625, 0.875, 0.2202], ["Sb", 0.875, 0.625, 0.2202], ["Ga", 0.0, 0.25, 0.1762], ["Ga", 0.25, 0.0, 0.1762], ["Ga", 0.0, 0.75, 0.1762], ["Ga", 0.25, 0.5, 0.1762], ["Ga", 0.5, 0.25, 0.1762], ["Ga", 0.75, 0.0, 0.1762], ["Ga", 0.5, 0.75, 0.1762], ["Ga", 0.75, 0.5, 0.1762], ["Sb", 0.125, 0.125, 0.1321], ["Sb", 0.375, 0.375, 0.1321], ["Sb", 0.125, 0.625, 0.1321], ["Sb", 0.375, 0.875, 0.1321], ["Sb", 0.625, 0.125, 0.1321], ["Sb", 0.875, 0.375, 0.1321], ["Sb", 0.625, 0.625, 0.1321], ["Sb", 0.875, 0.875, 0.1321], ["Ga", 0.004, 0.9967, 0.0882], ["Ga", 0.2486, 0.2506, 0.0891], ["Ga", 0.0004, 0.4962, 0.0865], ["Ga", 0.2484, 0.7519, 0.0858], ["Ga", 0.5048, 0.9921, 0.091], ["Ga", 0.7435, 0.2596, 0.0865], ["Ga", 0.4964, 0.4966, 0.0843], ["Ga", 0.7502, 0.7475, 0.0899], ["Sb", 0.1307, 0.3735, 0.0414], ["Sb", 0.3731, 0.113, 0.0516], ["Sb", 0.1062, 0.86, 0.0402], ["Sb", 0.3694, 0.6241, 0.0402], ["Sb", 0.614, 0.3666, 0.0348], ["Sb", 0.8799, 0.133, 0.0476], ["Sb", 0.6149, 0.8586, 0.0469], ["Sb", 0.8692, 0.6249, 0.0442], ["Ga", 0.011, 0.2425, 0.9984], ["Ga", 0.2228, 0.0161, 0.0103], ["Ga", 0.9508, 0.7522, 0.9879], ["Ga", 0.2355, 0.5094, 0.9944], ["Ga", 0.5018, 0.1943, 0.9998], ["Ga", 0.7621, 0.9779, 0.0165], ["Ga", 0.5113, 0.7297, 0.9951], ["Ga", 0.7021, 0.5513, 0.0022], ["O", 0.7526, 0.155, 0.8767], ["O", 0.2382, 0.6961, 0.5397], ["O", 0.3066, 0.5832, 0.7804], ["O", 0.3648, 0.1, 0.7363], ["O", 0.122, 0.9113, 0.7991], ["Si", 0.2401, 0.9967, 0.5209], ["O", 0.9293, 0.9474, 0.592], ["O", 0.3097, 0.2746, 0.8319], ["O", 0.85, 0.8721, 0.9859], ["O", 0.5505, 0.4864, 0.8315], ["Si", 0.004, 0.5875, 0.7699], ["O", 0.4936, 0.5361, 0.7552], ["O", 0.6884, 0.5588, 0.7794], ["Si", 0.0292, 0.2596, 0.5599], ["Si", 0.5275, 0.9111, 0.7102], ["Si", 0.8155, 0.3473, 0.5168], ["Si", 0.4544, 0.764, 0.875], ["O", 0.5189, 0.914, 0.5458], ["Si", 0.3002, 0.6692, 0.816], ["Si", 0.6269, 0.662, 0.9215], ["O", 0.4306, 0.83, 0.9692], ["O", 0.2166, 0.7472, 0.6093], ["Si", 0.2845, 0.2951, 0.7873], ["Si", 0.1685, 0.6478, 0.8858], ["O", 0.0003, 0.8506, 0.9434], ["Si", 0.6654, 0.137, 0.4904], ["Si", 0.316, 0.6803, 0.5024], ["N", 0.1751, 0.2947, 0.7642], ["O", 0.0898, 0.2357, 0.6779], ["Si", 0.1865, 0.7904, 0.5667], ["Si", 0.353, 0.8864, 0.9386], ["O", 0.2636, 0.1224, 0.5346], ["Si", 0.9657, 0.0702, 0.6009], ["O", 0.2577, 0.1771, 0.6293], ["O", 0.8758, 0.6276, 0.6623], ["O", 0.802, 0.3054, 0.9294], ["Si", 0.7781, 0.6519, 0.784], ["O", 0.6111, 0.0324, 0.5999], ["Si", 0.5811, 0.4891, 0.786], ["O", 0.9843, 0.5811, 0.7241], ["O", 0.3903, 0.9082, 0.6895], ["O", 0.7979, 0.8771, 0.6953], ["O", 0.4678, 0.1284, 0.6491], ["N", 0.2534, 0.9032, 0.7392], ["Si", 0.6184, 0.9972, 0.5559], ["O", 0.4087, 0.6792, 0.8431], ["Si", 0.3013, 0.0088, 0.7126], ["Si", 0.3186, 0.1371, 0.9432], ["O", 0.9777, 0.3377, 0.7325], ["O", 0.8841, 0.9961, 0.9084], ["N", 0.0421, 0.5216, 0.5885], ["O", 0.6289, 0.1852, 0.9334], ["Si", 0.7219, 0.4399, 0.5913], ["Si", 0.9704, 0.8239, 0.5968], ["O", 0.861, 0.4056, 0.4751], ["O", 0.3993, 0.3273, 0.768], ["O", 0.7092, 0.7549, 0.6414], ["Si", 0.6823, 0.8442, 0.6744], ["Si", 0.0797, 0.0973, 0.9441], ["Si", 0.3095, 0.8076, 0.7104], ["O", 0.65, 0.5488, 0.8977], ["O", 0.7387, 0.0313, 0.4768], ["Si", 0.3212, 0.4365, 0.6651], ["O", 0.2437, 0.3888, 0.8901], ["Si", 0.6493, 0.0624, 0.9493], ["O", 0.2069, 0.1993, 0.4677], ["N", 0.0011, 0.4347, 0.6627], ["Si", 0.1387, 0.7409, 0.6468], ["O", 0.6319, 0.3425, 0.8815], ["O", 0.8709, 0.2549, 0.6755], ["N", 0.1981, 0.1157, 0.9698], ["O", 0.142, 0.778, 0.8922], ["Si", 0.251, 0.908, 0.7876], ["N", 0.6245, 0.6453, 0.9705], ["Si", 0.7897, 0.9289, 0.5014], ["N", 0.0149, 0.2226, 0.9432], ["O", 0.7483, 0.4272, 0.5454], ["Si", 0.8993, 0.9578, 0.9526], ["N", 0.5141, 0.1449, 0.7937], ["O", 0.7994, 0.7196, 0.7448], ["O", 0.2294, 0.9126, 0.5574], ["Si", 0.9334, 0.3181, 0.9215], ["O", 0.324, 0.4502, 0.9584], ["Si", 0.8007, 0.8616, 0.8156], ["O", 0.3242, 0.5047, 0.7058], ["O", 0.3779, 0.7043, 0.7246], ["Si", 0.4404, 0.0445, 0.7737], ["O", 0.753, 0.5611, 0.6058], ["Si", 0.6606, 0.8795, 0.8839], ["O", 0.2104, 0.4788, 0.542], ["Si", 0.7952, 0.2286, 0.6388], ["O", 0.3625, 0.8407, 0.8949], ["O", 0.591, 0.7931, 0.7039], ["Si", 0.8366, 0.846, 0.7379], ["Si", 0.1179, 0.875, 0.9223], ["O", 0.8906, 0.5905, 0.7939], ["Si", 0.5913, 0.0767, 0.6432], ["O", 0.7443, 0.7405, 0.817], ["O", 0.5024, 0.6911, 0.9097], ["O", 0.12, 0.2211, 0.8589], ["O", 0.9343, 0.1068, 0.8465], ["O", 0.2178, 0.777, 0.6807], ["O", 0.1403, 0.9896, 0.4919], ["Si", 0.8022, 0.6682, 0.6265], ["O", 0.7805, 0.9145, 0.7732], ["O", 0.361, 0.3111, 0.674], ["O", 0.605, 0.1078, 0.5304], ["O", 0.1065, 0.0051, 0.9102], ["O", 0.9206, 0.3113, 0.5413], ["Si", 0.5692, 0.46, 0.877], ["O", 0.423, 0.7548, 0.5071], ["O", 0.9677, 0.8609, 0.7442], ["O", 0.2365, 0.7168, 0.4683], ["Si", 0.7049, 0.2521, 0.9035], ["O", 0.0549, 0.7906, 0.5627], ["O", 0.0639, 0.0707, 0.6318], ["Si", 0.4642, 0.4187, 0.5997], ["Si", 0.083, 0.4309, 0.6218], ["O", 0.0639, 0.4765, 0.7828], ["O", 0.0312, 0.5453, 0.5055], ["Si", 0.3791, 0.2233, 0.6391], ["Si", 0.0255, 0.8294, 0.7853], ["Si", 0.3303, 0.4539, 0.5267], ["O", 0.6037, 0.3592, 0.776], ["O", 0.2757, 0.5973, 0.9074], ["O", 0.6209, 0.6331, 0.4553], ["Si", 0.089, 0.5224, 0.5456], ["O", 0.9208, 0.6403, 0.9543], ["O", 0.3332, 0.0039, 0.8016], ["N", 0.6053, 0.9651, 0.6719], ["O", 0.9202, 0.9445, 0.4992], ["O", 0.425, 0.2921, 0.6026], ["Si", 0.0525, 0.347, 0.7708], ["N", 0.7566, 0.9392, 0.8532], ["O", 0.2869, 0.1804, 0.9008], ["O", 0.4147, 0.4854, 0.6361], ["Si", 0.9851, 0.3144, 0.6872], ["O", 0.0624, 0.5805, 0.8992], ["O", 0.5934, 0.4269, 0.5986], ["Si", 0.1533, 0.1399, 0.6553], ["O", 0.9325, 0.841, 0.8185], ["O", 0.8588, 0.138, 0.6134], ["O", 0.4488, 0.4579, 0.8963], ["O", 0.7756, 0.0392, 0.9651], ["N", 0.5089, 0.9435, 0.7544], ["O", 0.0355, 0.8189, 0.6377], ["O", 0.8721, 0.7381, 0.5958], ["O", 0.94, 0.3116, 0.8754], ["O", 0.9824, 0.2807, 0.8033], ["O", 0.7351, 0.943, 0.5442], ["O", 0.6284, 0.9698, 0.917], ["O", 0.124, 0.2853, 0.5293], ["Si", 0.2333, 0.2329, 0.5112], ["O", 0.3491, 0.9565, 0.4988], ["O", 0.9665, 0.4327, 0.9415], ["Si", 0.8327, 0.0508, 0.8699], ["O", 0.092, 0.6254, 0.6605], ["O", 0.2104, 0.0546, 0.6848], ["O", 0.3742, 0.0168, 0.9389], ["O", 0.3268, 0.3297, 0.5102], ["O", 0.2092, 0.4341, 0.64], ["O", 0.0619, 0.3082, 0.6017], ["O", 0.552, 0.8438, 0.8601], ["O", 0.7798, 0.3407, 0.6144], ["O", 0.1129, 0.5717, 0.9736], ["O", 0.5308, 0.9069, 0.4693], ["O", 0.3543, 0.5526, 0.4961], ["O", 0.6783, 0.1762, 0.6507], ["O", 0.2923, 0.7908, 0.801], ["O", 0.6999, 0.7675, 0.9065], ["O", 0.1957, 0.6324, 0.8409], ["Si", 0.4568, 0.8831, 0.5062], ["Si", 0.9842, 0.5662, 0.6782], ["Si", 0.5128, 0.2664, 0.779], ["O", 0.2235, 0.8704, 0.9516], ["O", 0.5801, 0.1489, 0.4549], ["Si", 0.3757, 0.5783, 0.7403], ["Si", 0.016, 0.5563, 0.9424], ["O", 0.0664, 0.7028, 0.7799], ["O", 0.7595, 0.811, 0.485], ["O", 0.5809, 0.0656, 0.9889], ["O", 0.013, 0.1292, 0.5627], ["Si", 0.3253, 0.4734, 0.9131], ["N", 0.7421, 0.251, 0.4934], ["Si", 0.9938, 0.2273, 0.8448], ["O", 0.4034, 0.2197, 0.9622], ["O", 0.4197, 0.4672, 0.5596], ["O", 0.9936, 0.0339, 0.9734], ["Si", 0.2377, 0.2677, 0.8714]]}, "definitions": "The barrier for holes is the channel's valence edge less the insulator's, and that for electrons is the insulator's conduction edge less the channel's. By our own rule, the glass's valence edge passes over one filled level for every 20 anions, which in oxides usually puts it 0.2 to 0.7 eV under the highest, and with nitrogen can put it further. Its conduction edge passes over up to as many empty levels that are spread over fewer than ten atoms.", "run_times": ["r²SCAN and HSE06 on the channel's crystal in our DFT code (8 atoms): 64 s on 16 vCPUs (AMD EPYC).", "melt, quench and vibrations of the glass with PET-MAD, 6 runs (119 atoms): 1,652 to 2,579 s each on 4 vCPUs (AMD EPYC).", "r²SCAN relaxation of the glass in our DFT code, 6 runs (119 atoms): 101 to 241 s each on 16 vCPUs (AMD EPYC, Intel Xeon).", "levels of the glass in our DFT code, once with HSE06 and twice with dielectric-dependent PBE0, 6 runs (119 atoms): 208 to 285 s each on 16 vCPUs (AMD EPYC).", "melt and quench of the insulator on the channel with PET-MAD, 10 runs (277 atoms): 861 to 5,136 s each on 16 vCPUs (AMD EPYC, Intel Xeon).", "r²SCAN relaxation of the stack in our DFT code, 10 runs (277 atoms): 436 to 780 s each on 16 vCPUs (AMD EPYC, Intel Xeon)."]}